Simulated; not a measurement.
{"formula": "Mo2Ni3Si", "space_group": "Amm2", "property": "orbital make-up of the electronic states", "method": {"name": "r²SCAN, with Löwdin's projections of the states", "program": "our DFT code", "known_error": "In our tests on 61 crystals, our DFT code and VASP agreed within 0.05 eV on a centre and 1 point on a share nine times in ten, but another choice of orbitals often changes a share by 10 to 60% of itself, and typically moves a centre by 0.1 eV, or by 0.3 for an early metal's d and 0.7 for a metal's p."}, "notes": ["Our DFT code projects the states on free atoms' orbitals, made orthogonal by Löwdin's method, and our own script averages over energy, so counts and shares are approximate.", "A shell's centre is the mean energy of the middle 80% of its filled states, over all its element's atoms, and its marks are the means around their 10% and 90% points. Its count includes its share of the bonds, so a formally empty shell has one too.", "Energies are from the Fermi level, and states are counted down to −12 eV, or −17 for Mo 4d and Si 3p. A shell may have gaps between its marks, so its centre is a mean and needn't be a level. Weight in a distant band can pull a mark far out, and the centre too.", "Densities of states are of both spins, and are converged to about 5%, except beside narrow peaks and in dips. Those at the Fermi level are averaged over about 0.1 eV, so beside a steep edge they take in its tail.", "The rest of the states lies in shells that aren't named, such as most elements' outer s, or in no orbital, as between the atoms. Most metals' empty p shells aren't projected on, so their neighbours' counts and shares take in part of that weight."], "caution": "The crystal's structure or ground state is in some doubt; see the notes after the results.", "values": {"filled_shells": {"Mo 4d": {"electrons_per_atom": 5.4, "centre_eV": -2.67, "lower_mark_eV": -5.4, "upper_mark_eV": -0.5}, "Ni 3d": {"electrons_per_atom": 8.8, "centre_eV": -2.47, "lower_mark_eV": -4.3, "upper_mark_eV": -0.7}, "Si 3p": {"electrons_per_atom": 2.9, "centre_eV": -5.27, "lower_mark_eV": -9.2, "upper_mark_eV": -1.9}}, "states_at_the_fermi_level_per_eV_per_atom": 0.71, "mean_states_per_eV_per_atom_in_ranges_from_the_fermi_level": {"−1.5 to 0 eV": 1.26, "−0.3 to 0 eV": 0.84, "0 to 0.3 eV": 0.74, "0 to 1.5 eV": 0.62}, "shares_at_the_fermi_level_percent": {"Ni 3d": 52, "Mo 4d": 38, "Si 3p": 3, "the rest": 7}, "states_at_the_fermi_level_per_eV_per_atom_of_its_element": {"Mo 4d": 0.81, "Ni 3d": 0.75, "Si 3p": 0.14}}, "structure": {"cell": {"a": 7.546, "b": 4.746, "c": 8.071}, "sites": [["Mo", "4c", 0.183, 0, 0], ["Mo", "4c", 0.3113, 0, 0.3288], ["Ni", "2a", 0, 0, 0.4955], ["Ni", "2b", 0.5, 0, 0.8481], ["Ni", "4c", 0.2586, 0, 0.6595], ["Ni", "4d", 0, 0.2469, 0.2494], ["Si", "4e", 0.5, 0.2471, 0.0848]], "relaxed_in": "r²SCAN", "starting_structure": "a calculated one from the Materials Project"}, "ground_state": {"method": "r²SCAN", "program": "our DFT code", "energy_above_hull_meV_per_atom": 91, "magnetic_order": "ferromagnetic", "kind_of_order_is_decided_in_this_method": false}, "notes_on_the_results": {"notes": ["Within 1.5 eV of the Fermi level the density of states, per eV and atom and averaged over about 0.1 eV, is highest (1.60) at −1.30 eV. Within 1.5 eV of the Fermi level it is lowest (0.50) at +0.75 eV.", "The remaining notes are on the crystal's structure and ground state.", "The crystal lies 91 meV per atom above another structure of this formula, one from our own calculations in space group R-3m.", "The magnetic order is undecided, since the lowest states are too close to rank with confidence. DFT often gives a metal weak moments that the real one lacks, so this one's may not be real."]}, "run_times": {"this_property": ["Our DFT code, r²SCAN single point with density of states (12 atoms, 405 k-points, 2,304-point k-mesh for the density of states, spin-polarised): 3.5 min on 16 vCPUs (Intel Xeon)."]}}